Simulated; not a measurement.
{"fragment": "CHCCH(CH)O", "formula": "C4H3O", "face": "Rh(100)", "about": "Part of a network of reactions for the thermal atomic layer deposition of Rh on itself. The slab was cut from the crystal at rev-vdW-DF2's lattice (a = 3.811 Å), and is 7.6 Å thick, with its lowest 60% of atoms held. In rev-vdW-DF2 its surface energy is 14% above that of the lowest face that was tried, (111). In rev-vdW-DF2's tests of this slab with Cl, CO and an adatom, a finer k-mesh than the energies' moved an energy of adsorption by up to 0.01 eV (0.6%), a wider cell (where the site was the same) by 0.007 eV (0.4%), and more held layers by 0.02 eV (1.1%), where the percentages are of those energies' mean size.", "method": "Plane-wave PAW DFT. rev-vdW-DF2 made the structures and vibrations, from starts that learned potentials proposed, and r²SCAN+rVV10, optB88-vdW and RPBE are single points on those structures. optB88-vdW is close kin to rev-vdW-DF2, so their agreement shows little, and RPBE has no dispersion, so it binds large fragments too weakly. A star marks what is adsorbed. Each fragment is alone in its cell on a clean face, where a film that grows is crowded and rough. Energies are electronic, with no zero-point energy unless they say so. The slab is Rh80, with its lowest 48 atoms held, in a cell of 1.16 nm² by 25 Å, with a dipole correction. Its k-mesh is 2×2 shifted for structures and 3×3 for energies, which are extrapolated from a Gaussian smearing of 0.2 eV. Each energy had a search for lower electronic states. rev-vdW-DF2's also tested for a magnet, and the other methods have spin only where it found one. Free molecules and solids were relaxed in rev-vdW-DF2 too, in cells and meshes of their own, and each method has one cutoff for them and the slab. Atoms count as bonded within 1.22 times the sum of their covalent radii plus 0.1 Å, and hollows of different stacking aren't told apart. Wavenumbers are with the slab held still, so by the reduced mass the stretch of a bond to one of its atoms is too low, by up to about half where that atom is much the lighter.", "search": "The learned potential PET-MAD relaxed 112 starts, which were made by docking it at random sites. It then tried 96 changes to the lowest. Another learned potential relaxed 144 more starts. DFT relaxed 3 of the proposed structures.", "known_errors": ["Against 9 binding energies of H, O and small molecules on Ru, Rh and Ir, derived from measurements, the mean absolute error was 0.33 eV (29% of the mean size) in rev-vdW-DF2, 0.49 (43%) in r²SCAN+rVV10, 0.33 (29%) in optB88-vdW and 0.29 (25%) in RPBE. In rev-vdW-DF2, all of them were too strong. RPBE's error is mostly that of NH₃ and two alkanes, which it binds too weakly or not at all. In rev-vdW-DF2, 7 differences between them of over 0.2 eV (0.61 on average) were 25% off, and 100% had the right sign. So rev-vdW-DF2 missed our pass mark (0.2 eV and 25%, with differences under 50% off and 85% right in sign). Trends between faces are barely tested. No measured case had a halogen, a precursor or a large ligand, or was on Mo or a compound.", "A random 75 early fragments were searched again, about three times as hard and from another seed. In rev-vdW-DF2 that found a state over 0.1 eV lower (3% of a mean formation energy) in 6 of them, by at most 0.8 eV. The larger ones among them had had about 50 to 65 starts on PET-MAD, where later ones have 112."], "first_starts_that_became_something_else_on_PET-MAD": {"CHCC(CH)O* + H*": 15, "CHCCHCHO*": 6, "CHCCH(C)O* + H*": 3, "CHCCHO* + CH*": 3, "others": 10}, "formation_energy_eV": {"reaction": "4 CH4(g) + H2O(g) → CHCCH(CH)O* + 7.5 H2(g)", "rev-vdW-DF2": 4.42, "r²SCAN+rVV10": 4.74, "optB88-vdW": 4.49, "RPBE": 6.37, "range": "1.95 eV, 39% of their mean size (0.32 eV without RPBE)", "signs": "agree"}, "in_rev-vdW-DF2": {"bonded": "C to 2 Rh (×3); O to 2 Rh", "bonds_to_the_slab_Å": {"C1–Rh(s)": [2.09, 2.1], "C3–Rh(s)": [2.03, 2.04], "C6–Rh(s)": [2.01, 2.08], "O8–Rh(s)": [2.09, 2.1]}, "own_bonds_Å": {"C1–H2": 1.1, "C1–C3": 1.41, "C3–C4": 1.53, "C4–H5": 1.11, "C4–C6": 1.52, "C6–H7": 1.1, "C4–O8": 1.45}, "bader_charge_e": -0.9, "bader_charges_e": {"C1": -0.2, "H2": 0.07, "C3": -0.22, "C4": 0.48, "H5": 0.04, "C6": -0.23, "H7": 0.05, "O8": -0.88}, "work_function_eV": {"clean": 5.37, "with_it": 4.93}, "d_band_centre_of_the_bonded_atoms_when_clean_eV": -1.69, "largest_move_of_a_slab_atom_Å": 0.14, "wavenumbers_cm-1": "205 238 309 350 357 423 450 483 526 549 607 696 709 826 854 946 1014 1097 1155 1211 1269 2901 2958 2967", "poses_and_their_eV_above_it_on_the_structures_mesh": [["C to 2 Rh (×3); O to 2 Rh", 0.0], ["C to 2 Rh (×3); O to 2 Rh", 0.26], ["C to 2 Rh (×3); O to 1 Rh", 0.54]], "structure_Å": "C1 0.00 0.00 1.54; H2 0.01 -0.52 2.51; C3 -0.03 1.41 1.42; C4 -0.09 2.73 2.18; H5 -0.18 2.71 3.28; C6 1.19 3.35 1.63; H7 2.01 3.43 2.37; O8 -1.30 3.33 1.64; Rh(s) -1.34 -0.74 0.10; Rh(s) 1.32 -0.72 0.09; Rh(s) -1.47 1.93 0.09; Rh(s) 1.42 1.97 0.11; Rh(s) 1.33 4.65 0.10; Rh(s) -1.37 4.73 0.09"}, "run_times": ["a search for a fragment's poses with the learned potential PET-MAD (88 atoms): 926 s on 16 vCPUs (Intel Xeon).", "relaxations with a learned potential, and not DFT (88 atoms): 33 s on one shared H100.", "rev-vdW-DF2 relaxation of a slab, 4 runs (80 to 88 atoms): 67 to 137 s each on 16 vCPUs (AMD EPYC, Intel Xeon).", "rev-vdW-DF2 single point on a slab, with a search for lower electronic states, 3 runs (80 to 88 atoms): 36 to 1,662 s each on 16 vCPUs (AMD EPYC, Intel Xeon).", "r²SCAN+rVV10 single point on a slab, with a search for lower electronic states, 2 runs (80 to 88 atoms): 157 to 491 s each on 16 vCPUs (AMD EPYC, Intel Xeon).", "optB88-vdW single point on a slab, with a search for lower electronic states, 2 runs (80 to 88 atoms): 129 to 138 s each on 16 vCPUs (Intel Xeon).", "RPBE single point on a slab, with a search for lower electronic states, 2 runs (80 to 88 atoms): 128 to 153 s each on 16 vCPUs (Intel Xeon).", "rev-vdW-DF2 force constants of an adsorbate by finite differences in the DFT code, 2 runs (88 atoms): 702 to 1,085 s each on 16 vCPUs (Intel Xeon)."]}